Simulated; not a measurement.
{"formula": "K4CePu3S8", "space_group": "R-3m", "property": "Bader charges", "method": {"name": "r²SCAN+rVV10, with Bader's analysis of the density", "program": "our DFT code", "known_error": "In our tests on over 100 crystals, our DFT code's and VASP's mean charges of an element differed by 0.01 e in the median, and by about 0.3 e at most, in perchlorates, where our DFT code's match a calculation with all the electrons."}, "notes": ["A Bader charge is not an oxidation state: in a salt it's usually smaller, and in an alloy it also counts how the atoms share the space.", "Our own script averages the atoms' charges, and gives any maximum of the density on a bond between two like atoms of a non-metal or metalloid to those atoms.", "The values leave out spin–orbit coupling.", "The remaining notes are on the crystal's structure and ground state.", "r²SCAN leaves the 4f electron of trivalent Ce at the Fermi level, which can make an insulator a metal. A partly filled 4f shell has several states in r²SCAN, and a calculation can end in one that is up to 0.1 eV per atom above the lowest.", "A partly filled 5f shell has several states in r²SCAN, and a calculation can end in one that is up to 0.1 eV per atom above the lowest, with another gap and another ranking of the magnetic orders.", "r²SCAN puts the filled 5f levels of plutonium too high and the empty ones too low, so the real gap may be much wider than r²SCAN's.", "r²SCAN+rVV10 can choose the wrong magnetic order, or give one to a crystal that really has none."], "caution": "The crystal's structure or ground state is in some doubt; see the notes after the results.", "values": {"mean_charges_e": {"K": 0.8, "Ce": 1.87, "Pu": 1.82, "S": -1.32}, "mean_basin_volumes_Å3": {"K": 21.1, "Ce": 20.3, "Pu": 20.9, "S": 33.2}}, "structure": {"cell": {"a": 8.316, "c": 21.691}, "sites": [["K", "3a", 0, 0, 0], ["K", "9e", 0.5, 0, 0], ["Ce", "3b", 0, 0, 0.5], ["Pu", "9d", 0.5, 0, 0.5], ["S", "6c", 0, 0, 0.2347], ["S", "18h", 0.1652, 0.8348, 0.0974]], "relaxed_in": "r²SCAN+rVV10", "starting_structure": "a calculated one from the Alexandria database"}, "ground_state": {"method": "r²SCAN+rVV10", "program": "our DFT code", "energy_above_hull_meV_per_atom": 0, "magnetic_order": "ferromagnetic", "kind_of_order_is_decided_in_this_method": false}, "notes_on_the_results": {"notes": ["The remaining notes are on the crystal's structure and ground state.", "The ground state's moments on plutonium are the spins alone, without the orbital moments that spin–orbit coupling brings. The real moments on plutonium, and their order, may be quite different, or they may vanish.", "The magnetic order is undecided, since the lowest states are too close to rank with confidence."]}, "run_times": {"this_property": ["Our DFT code, r²SCAN+rVV10 single point with Bader charges (16 atoms, 98 k-points, spin-polarised): 71 s on 16 vCPUs (Intel Xeon)."]}}